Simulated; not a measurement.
{"material": "amorphous SiO₂/largely crystalline HfO₂ with an oxide layer of 75% P and 25% Ge", "family": "dipole layers between amorphous silica and largely crystalline hafnia", "design": {"dopant": "P", "codopant": "Ge", "share": 25}, "added_cations_1e14_per_cm2": {"Ge": 1.81, "P": 5.44}, "method": "Learned potentials made this structure. NEP89 quenched the two films, and PET-MAD relaxed them, and then, with every mass set to 25 u, melted the middle of the stack at 5000 K, held it at 3200 K for 4.5 ps, cooled it to 1400 K in 9 ps and then to 100 K, and relaxed it. r²SCAN at 500 eV (PAW, Γ point, dipole correction) then relaxed it for up to 12 steps, towards 0.12 eV/Å. Atoms tagged 0 stayed where the potentials put them, and those tagged 2 moved as one body. The undoped stacks' and crystalline oxides' values were calculated beforehand in the DFT code, with the same PAW files. A threshold shift is the vacuum step of a blank, which is the same stack with a layer of HfO₂, less this stack's. In trials with P alone, no chain of bonds joined the silica to the hafnia in 3 of 16 cells. The shift of such a cell is that of two separate faces with the oxide between them, and not of a bonded gate stack.", "check_against_measurements": "This method missed its check: for six elements, differences between mean shifts were 0.32 V off, where 0.25 was allowed and predicting no change gives 0.44. That supports a large change's direction, and not its size. The other quantities are unchecked. No measured shift was compared for Ge. No measured shift was compared for P.", "limits": "There is no silicon channel, gate metal or fixed charge, and the layer was put at the interface by hand. The potentials have no explicit long-range electrostatics. PET-MAD's energies favour large dipoles more than r²SCAN's do, so it probably exaggerates differences between layers. The slab's free faces can set its gap. The melt's height is fixed by an assumed volume for each oxide, which the added thickness mostly repeats.", "note": "This is one small glass. Its step scatters from glass to glass by 0.6 to 1.2 V, depending on the layer, so only the mean of many is a prediction. A state's shares are as the DFT code divides it among the atoms, and another division would give other shares.", "zero_of_the_shifts": "The blank only adds HfO₂ to HfO₂, which should shift nothing, yet its vacuum step lies 0.26 ± 0.05 V from that of the stack with no layer, for an unknown cause. So the zero of these shifts is unsure by about that much, and those from the blank were mostly more negative than the measured ones. This layer's mean shift is negative from the blank and positive from the stack with no layer, so the calculation doesn't show which way it moves a threshold.", "threshold_shift_of_all_cells_V": {"mean": -0.185, "standard_error": 0.107, "cells": 119, "mean_from_the_stack_with_no_layer": 0.08}, "r2SCAN": {"vacuum_step_hafnia_less_silica_eV": -1.404, "slab_gap_eV": 4.089, "highest_filled_state_shares": {"O": 0.95, "Si": 0.0, "Hf": 0.01, "P": 0.05, "Ge": 0.0}, "lowest_empty_state_shares": {"O": 0.4, "Si": 0.0, "Hf": 0.58, "P": 0.0, "Ge": 0.02}, "threshold_shift_V": -0.241, "largest_force_left_eV_per_angstrom": 0.091, "dopants": {"Ge": {"effective_coordination_number": 4.48, "oxygen_bond_angstrom": 1.777, "share_of_its_oxygens_on_Si": 0.22, "share_of_its_oxygens_on_Hf": 0.22}, "P": {"effective_coordination_number": 3.9, "oxygen_bond_angstrom": 1.537, "share_of_its_oxygens_on_Si": 0.0, "share_of_its_oxygens_on_Hf": 0.59}}, "Si_O_Si_bridges": 47, "oxygens_on_one_Si": 2, "O_O_bonds": 0}, "structure_from_the_learned_potentials": {"cell_angstrom": [10.5, 10.5, 30.0], "elements": "O Si Si O O Si Si O O Si O O Si O O O O O Si O O O O O O O O O Si O O Si O O O Si Si O O O Si O O O Si O O Si O O Si Si Si O Si O O O O Si O O Si Si Si O Si Si O O O O O O Hf O Hf Hf O O O O Hf Hf O Hf O O O O O O Hf Hf O O Hf Hf O O Hf O O Hf Hf O O O O Hf Hf O O Hf O O Hf O O O O O Hf O O Hf O Hf O Hf O O O O Hf O O O Hf O O O O Hf O O O O O P O O O O O P O O O Ge O P O P O O O O P P Ge", "tags": "011101000001011010001111010101010000000011110111101000111001010111011001112211222121221112221211221122122221111211211122121212111222221211221121111111111111111111111111111", "positions_angstrom": [[0.079, 10.281, 7.621], [7.441, 2.299, 11.765], [6.88, 5.925, 10.421], [1.142, 3.526, 9.757], [1.404, 2.57, 7.417], [6.554, 3.245, 9.056], [5.028, 10.358, 6.986], [2.867, 2.865, 5.307], [10.083, 4.404, 7.641], [9.795, 4.608, 6.03], [2.537, 8.238, 8.39], [7.625, 2.699, 10.179], [1.362, 2.436, 5.796], [8.804, 8.396, 11.522], [4.223, 0.398, 10.804], [9.0, 10.304, 5.462], [7.223, 7.28, 9.658], [5.268, 10.115, 8.565], [1.043, 3.939, 8.217], [8.203, 4.44, 5.678], [8.587, 9.225, 9.068], [5.606, 6.198, 11.379], [0.583, 2.162, 11.91], [0.574, 8.793, 10.112], [4.459, 1.349, 6.682], [0.136, 10.101, 12.242], [0.972, 0.906, 5.406], [4.356, 8.256, 10.298], [0.024, 10.211, 5.984], [1.351, 4.678, 12.05], [4.045, 9.175, 6.452], [4.556, 1.986, 10.946], [6.815, 3.069, 7.461], [0.403, 8.743, 5.462], [2.076, 5.134, 7.822], [9.358, 0.05, 8.674], [3.682, 5.298, 8.044], [0.218, 3.483, 5.269], [10.279, 6.094, 5.58], [7.656, 1.917, 5.343], [4.206, 6.716, 10.777], [0.568, 7.342, 12.347], [8.069, 5.588, 11.471], [3.17, 2.753, 11.364], [0.621, 7.326, 6.203], [3.892, 5.614, 9.615], [7.962, 3.352, 12.908], [5.058, 9.696, 10.108], [6.545, 9.589, 10.774], [2.228, 7.192, 5.992], [10.41, 8.631, 11.602], [4.264, 2.882, 6.153], [7.805, 0.562, 6.207], [8.265, 0.832, 7.752], [10.057, 0.959, 11.55], [5.137, 2.584, 9.539], [6.583, 4.847, 9.281], [6.435, 10.212, 6.203], [4.238, 3.925, 7.411], [1.52, 6.233, 11.617], [4.31, 6.599, 7.291], [1.231, 6.386, 10.013], [3.308, 7.849, 7.001], [1.604, 3.255, 11.278], [1.143, 7.71, 9.055], [9.942, 0.863, 9.93], [7.058, 3.302, 5.89], [7.774, 8.647, 10.304], [3.057, 6.648, 11.892], [5.545, 3.432, 5.274], [0.199, 7.421, 7.787], [8.512, 1.116, 12.052], [2.218, 9.335, 19.866], [3.712, 5.531, 19.621], [4.237, 3.749, 23.205], [0.355, 3.751, 24.68], [5.862, 9.038, 20.671], [3.23, 7.48, 19.504], [5.653, 5.504, 22.722], [3.123, 5.498, 22.917], [2.797, 0.247, 24.728], [7.171, 3.749, 17.024], [6.901, 1.998, 24.306], [0.221, 5.545, 20.447], [8.374, 5.499, 22.918], [6.902, 8.997, 24.306], [1.597, 4.032, 20.457], [4.654, 9.028, 19.049], [10.103, 3.741, 18.687], [8.046, 7.247, 24.729], [5.606, 3.752, 24.678], [5.65, 2.001, 22.72], [3.326, 3.481, 19.38], [1.652, 8.996, 24.307], [2.95, 7.332, 17.495], [9.64, 3.816, 21.118], [1.652, 5.497, 24.308], [4.238, 7.249, 23.207], [9.73, 7.308, 21.151], [10.492, 1.139, 18.492], [1.652, 1.998, 24.306], [0.356, 0.251, 24.679], [4.77, 1.786, 19.186], [9.489, 3.748, 23.206], [9.488, 7.25, 23.206], [0.355, 7.253, 24.682], [0.401, 2.002, 22.722], [10.093, 8.95, 18.786], [9.948, 0.269, 20.89], [8.08, 3.978, 18.78], [5.484, 5.411, 20.61], [3.124, 8.998, 22.918], [8.839, 5.952, 14.14], [0.708, 4.188, 17.003], [8.047, 0.247, 24.728], [1.622, 7.061, 20.636], [8.607, 0.072, 19.134], [4.56, 3.606, 21.123], [2.796, 7.245, 24.73], [3.123, 2.0, 22.916], [7.054, 6.962, 21.051], [8.373, 8.999, 22.918], [3.454, 0.261, 19.161], [2.798, 3.748, 24.731], [2.381, 3.636, 17.704], [9.487, 0.249, 23.204], [4.557, 0.146, 21.096], [6.12, 1.996, 20.612], [7.093, 0.135, 20.58], [4.237, 0.249, 23.205], [5.605, 0.253, 24.678], [0.403, 5.503, 22.723], [8.374, 2.0, 22.916], [5.605, 7.252, 24.681], [0.447, 8.835, 20.629], [0.402, 9.002, 22.722], [6.515, 6.16, 18.857], [8.835, 6.022, 19.311], [6.902, 5.497, 24.307], [5.652, 9.002, 22.723], [4.558, 7.363, 21.088], [6.94, 3.942, 20.458], [8.048, 3.747, 24.73], [0.383, 2.314, 20.39], [0.932, 6.041, 18.265], [5.122, 4.023, 18.305], [8.916, 7.826, 15.817], [5.085, 4.813, 15.984], [1.63, 5.73, 15.956], [7.617, 6.947, 19.612], [5.145, 2.314, 16.349], [7.599, 8.446, 19.282], [0.583, 2.275, 16.319], [0.764, 7.983, 16.586], [2.266, 1.688, 20.038], [0.81, 1.0, 17.14], [5.831, 2.098, 11.984], [7.091, 6.241, 15.949], [0.23, 10.377, 16.272], [9.794, 8.993, 16.967], [9.371, 5.371, 16.506], [8.62, 6.344, 15.644], [8.376, 10.03, 17.268], [5.708, 5.966, 15.157], [2.26, 0.67, 17.497], [7.9, 2.006, 19.213], [4.904, 7.155, 14.992], [6.185, 5.27, 13.828], [5.61, 3.572, 16.92], [1.596, 6.802, 17.048], [7.749, 5.043, 13.083]]}, "structure_after_r2SCAN": {"cell_angstrom": [10.5, 10.5, 30.0], "elements": "O Si Si O O Si Si O O Si O O Si O O O O O Si O O O O O O O O O Si O O Si O O O Si Si O O O Si O O O Si O O Si O O Si Si Si O Si O O O O Si O O Si Si Si O Si Si O O O O O O Hf O Hf Hf O O O O Hf Hf O Hf O O O O O O Hf Hf O O Hf Hf O O Hf O O Hf Hf O O O O Hf Hf O O Hf O O Hf O O O O O Hf O O Hf O Hf O Hf O O O O Hf O O O Hf O O O O Hf O O O O O P O O O O O P O O O Ge O P O P O O O O P P Ge", "tags": "011101000001011010001111010101010000000011110111101000111001010111011001112211222121221112221211221122122221111211211122121212111222221211221121111111111111111111111111111", "positions_angstrom": [[0.079, 10.281, 7.621], [7.446, 2.208, 11.737], [6.907, 5.895, 10.468], [1.143, 3.526, 9.755], [1.404, 2.57, 7.417], [6.555, 3.215, 9.061], [5.028, 10.358, 6.986], [2.867, 2.865, 5.307], [10.083, 4.404, 7.641], [9.795, 4.608, 6.03], [2.537, 8.238, 8.39], [7.625, 2.606, 10.15], [1.362, 2.436, 5.796], [8.82, 8.407, 11.536], [4.214, 0.37, 10.795], [9.0, 10.304, 5.462], [7.264, 7.246, 9.705], [5.268, 10.115, 8.565], [1.043, 3.939, 8.217], [8.203, 4.44, 5.678], [8.587, 9.222, 9.071], [5.617, 6.165, 11.411], [0.566, 2.161, 11.906], [0.573, 8.774, 10.111], [4.459, 1.349, 6.682], [0.181, 10.087, 12.241], [0.972, 0.906, 5.406], [4.386, 8.224, 10.283], [0.024, 10.211, 5.984], [1.367, 4.666, 12.048], [4.045, 9.175, 6.452], [4.548, 1.957, 10.937], [6.815, 3.069, 7.461], [0.403, 8.743, 5.462], [2.076, 5.134, 7.822], [9.358, 0.05, 8.674], [3.682, 5.298, 8.044], [0.218, 3.483, 5.269], [10.279, 6.094, 5.58], [7.656, 1.917, 5.343], [4.229, 6.693, 10.784], [0.578, 7.322, 12.348], [8.081, 5.552, 11.531], [3.163, 2.728, 11.35], [0.621, 7.326, 6.203], [3.914, 5.596, 9.614], [8.01, 3.248, 12.862], [5.065, 9.677, 10.104], [6.551, 9.576, 10.765], [2.228, 7.192, 5.992], [10.431, 8.618, 11.609], [4.264, 2.882, 6.153], [7.805, 0.562, 6.207], [8.265, 0.832, 7.752], [10.073, 0.93, 11.546], [5.128, 2.572, 9.535], [6.618, 4.809, 9.332], [6.435, 10.212, 6.203], [4.238, 3.925, 7.411], [1.535, 6.22, 11.615], [4.31, 6.599, 7.291], [1.253, 6.377, 10.01], [3.308, 7.849, 7.001], [1.601, 3.243, 11.274], [1.148, 7.7, 9.056], [9.972, 0.848, 9.924], [7.058, 3.302, 5.89], [7.789, 8.638, 10.316], [3.07, 6.639, 11.888], [5.545, 3.432, 5.274], [0.199, 7.421, 7.787], [8.513, 1.019, 12.017], [2.3, 9.079, 19.957], [3.774, 5.275, 19.744], [4.335, 3.49, 23.28], [0.453, 3.493, 24.755], [5.939, 8.79, 20.741], [3.309, 7.225, 19.583], [5.75, 5.245, 22.798], [3.221, 5.24, 22.992], [2.895, -0.011, 24.803], [7.18, 3.534, 17.047], [6.999, 1.739, 24.381], [0.28, 5.284, 20.504], [8.472, 5.241, 22.993], [7.0, 8.739, 24.381], [1.653, 3.77, 20.514], [4.731, 8.78, 19.121], [10.138, 3.501, 18.732], [8.144, 6.989, 24.805], [5.704, 3.493, 24.753], [5.748, 1.743, 22.795], [3.384, 3.234, 19.442], [1.75, 8.738, 24.382], [3.025, 7.005, 17.581], [9.716, 3.549, 21.183], [1.75, 5.239, 24.383], [4.336, 6.991, 23.282], [9.796, 7.054, 21.221], [10.554, 0.895, 18.552], [1.749, 1.74, 24.381], [0.454, -0.007, 24.754], [4.842, 1.53, 19.231], [9.587, 3.49, 23.281], [9.586, 6.992, 23.281], [0.453, 6.995, 24.757], [0.499, 1.744, 22.797], [10.174, 8.696, 18.864], [10.011, 0.009, 20.959], [8.117, 3.732, 18.807], [5.565, 5.153, 20.688], [3.222, 8.739, 22.993], [8.889, 5.757, 14.194], [0.739, 3.922, 17.05], [8.145, -0.011, 24.804], [1.677, 6.804, 20.67], [8.667, -0.16, 19.204], [4.645, 3.337, 21.186], [2.894, 6.987, 24.805], [3.221, 1.742, 22.992], [7.134, 6.703, 21.135], [8.471, 8.741, 22.993], [3.524, 0.008, 19.228], [2.896, 3.489, 24.806], [2.398, 3.391, 17.791], [9.585, -0.009, 23.28], [4.635, -0.105, 21.162], [6.18, 1.745, 20.671], [7.163, -0.106, 20.654], [4.335, -0.009, 23.28], [5.703, -0.006, 24.754], [0.501, 5.245, 22.798], [8.472, 1.741, 22.991], [5.703, 6.994, 24.756], [0.52, 8.58, 20.701], [0.5, 8.744, 22.797], [6.589, 5.901, 18.945], [8.901, 5.766, 19.381], [7.0, 5.239, 24.382], [5.75, 8.743, 22.798], [4.637, 7.119, 21.162], [7.01, 3.684, 20.507], [8.146, 3.489, 24.805], [0.458, 2.055, 20.465], [0.959, 5.774, 18.324], [5.158, 3.793, 18.364], [9.014, 7.584, 15.902], [5.109, 4.682, 16.074], [1.655, 5.472, 16.02], [7.695, 6.693, 19.697], [5.113, 2.167, 16.344], [7.664, 8.186, 19.359], [0.649, 2.016, 16.37], [0.87, 7.749, 16.689], [2.338, 1.43, 20.114], [0.873, 0.749, 17.202], [5.833, 2.053, 11.968], [7.123, 6.084, 15.972], [0.297, 10.124, 16.336], [9.88, 8.744, 17.054], [9.362, 5.108, 16.562], [8.66, 6.121, 15.701], [8.454, 9.771, 17.356], [5.734, 5.794, 15.197], [2.321, 0.427, 17.571], [7.935, 1.761, 19.237], [4.932, 6.976, 14.98], [6.215, 5.05, 13.892], [5.619, 3.389, 16.954], [1.654, 6.53, 17.124], [7.77, 4.92, 13.111]]}, "run_times": ["melt and quench of 2 cells with the learned potential PET-MAD, 64 runs (171 atoms): 2,592 to 8,457 s each on 4 vCPUs (AMD EPYC, Intel Xeon).", "r²SCAN relaxation, 127 runs (171 atoms): 116 to 1,870 s each on 16 vCPUs (AMD EPYC, Intel Xeon).", "HSE06 single point, 4 runs (171 atoms): 499 to 594 s each on 16 vCPUs (AMD EPYC)."]}